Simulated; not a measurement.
{"material": "Ir(111) on SrHfO₃(001) (orthorhombic perovskite structure)", "family": "metal films on oxides and halides", "design": {"metal": "Ir(111)", "substrate": "SrHfO3(001)"}, "interface": "Ir(111) on SrHfO₃(001) (orthorhombic perovskite structure)", "metal_structure": "fcc", "model": "A clean film on a clean face, at 0 K. It is strained to a common cell with at least six of its atoms to a layer, and never to a smaller one or a multiple of that, even where the two lattices match, so it usually meets the face at many different sites. The work of adhesion is the work to part them, or twice the metal's surface energy if that is less. The contact angle follows from it by the Young–Dupré equation.", "method": "r²SCAN+rVV10 with PAW at 450 eV, in the DFT code. The learned potential PET-MAD searched for the face's reconstruction and the film's placing, and DFT relaxed the lowest that it found, with the ceramic's lower half held and the film's outer layers rigid. There is no dipole correction. Each material's crystal and surface energy, and an insulator's band edges, were calculated once beforehand, and aren't among this design's timed runs.", "check_against_measurements": {"summary": "The work of adhesion was compared with published wetting, mostly read at second hand (Harding 1970, Ogino 1973, Li 1992, Gladkikh 2015, and others). Nearly all is of liquid drops, whose works were divided by 0.78, the median ratio of the liquids' measured tensions to the calculated surface energies. On 46 pairs, changes were 0.73 J/m² off, against 0.84 for predicting none, but changes of substrate alone were no better than predicting none, and Fe, Co and Ni on silica came out about 1 J/m² too low. So the least change is supported only for a change of metal. A single contact angle, fitted to all pairs, does better, at 0.60. Pairs that reacted in the laboratory were left out, though some are allowed here, such as Ti on MgO. The angle was not scored, and the height and the barrier are unchecked. Three pairs that were found later, on Y₂O₃ and BaTiO₃, were missed by 0.4 to 0.6 J/m², and leave those figures nearly as they are. Only 16 of the listed crystals were compared, so the rest are unchecked, as are films of Sb, Bi and compounds.", "properties": {"work of adhesion": {"bar": "missed, with an error in a change of 0.73 J/m² where at most 0.45 was allowed, and 73% of signs right where 80% were needed", "least_change_taken_as_resolved": "0.8 J/m²"}}, "failed": {"a work of adhesion's change between two substrates": "an error in a change of 0.68 J/m², against a bar of 0.45 and 0.60 for predicting no change"}}, "work_of_adhesion_J_per_m2": 1.43, "work_to_part_J_per_m2": 1.43, "work_to_part_before_sides_relax_J_per_m2": 2.01, "work_to_part_by_PET_MAD_J_per_m2": 1.03, "given_back_as_sides_relax_J_per_m2": {"film": 0.17, "ceramic": 0.42}, "contact_angle_degrees": 121, "metal_surface_energy_J_per_m2": 2.91, "ceramic_surface_energy_mean_of_both_faces_J_per_m2": 1.63, "first_layer_above_highest_ceramic_atom_angstrom": 2.02, "first_layer_to_nearest_ceramic_atom": {"Ir–O": {"least_angstrom": 2.02, "mean_angstrom": 2.86, "film_atoms": 15, "film_atoms_near_the_least": 4, "near_means_within_angstrom": 0.35}, "Ir–Sr": {"least_angstrom": 3.04, "mean_angstrom": 3.65, "film_atoms": 15, "film_atoms_near_the_least": 6, "near_means_within_angstrom": 0.35}, "Ir–Hf": {"least_angstrom": 3.17, "mean_angstrom": 3.64, "film_atoms": 15, "film_atoms_near_the_least": 6, "near_means_within_angstrom": 0.35}}, "in_the_top_angstrom_of_a_cell_of_the_bare_face": "4 O, 2 Sr and 2 Hf", "area_angstrom2": 94.1, "film_principal_strains": [0.0527, -0.0639], "angle_as_laid_between_film_shortest_in_plane_bond_and_face_shortest_repeat_degrees": 25.1, "k_mesh": [3, 2, 1], "electron_barrier_with_HSE06_edges_eV": 2.68, "ceramic_HSE06_gap_on_its_mesh_eV": 5.88, "barrier_range_over_the_middle_atoms_eV": 0.34, "barrier_definition": "The bulk's HSE06 conduction edge, lined up on the electrostatic potential at the slab's middle atoms, less the slab's r²SCAN+rVV10 Fermi level. The range is the span of those atoms' line-ups. That span is between single sites of a thin, relaxed slab, and isn't the mean's error. In 173 test designs the innermost atoms alone moved the mean by at most about 0.25 eV.", "bulk_HSE06_and_r2SCAN_edges_seconds_on_16_CPUs": 79, "crystals": ["SrHfO₃ is indexed in Pnma, with a = 5.781 Å, b = 8.139 Å, c = 5.754 Å, as DFT relaxed it. It started from the Materials Project's entry mp-3378, which PET-MAD relaxed first."], "structure_relaxed_by_PET_MAD": {"cell_angstrom": [[0.0, 8.139, 0.0], [-11.562, 0.0, 0.0], [0.0, 0.0, 30.277]], "elements": ["O", "O", "O", "O", "O", "O", "Sr", "Sr", "Hf", "Hf", "Hf", "Hf", "Sr", "Sr", "O", "O", "O", "O", "O", "O", "O", "O", "O", "O", "O", "O", "Sr", "Sr", "Hf", "Hf", "Hf", "Hf", "Sr", "Sr", "O", "O", "O", "O", "O", "O", "O", "O", "O", "O", "O", "O", "Sr", "Sr", "Hf", "Hf", "Hf", "Hf", "Sr", "Sr", "O", "O", "O", "O", "O", "O", "O", "O", "O", "O", "O", "O", "Sr", "Sr", "Hf", "Hf", "Hf", "Hf", "Sr", "Sr", "O", "O", "O", "O", "O", "O", "Ir", "Ir", "Ir", "Ir", "Ir", "Ir", "Ir", "Ir", "Ir", "Ir", "Ir", "Ir", "Ir", "Ir", "Ir", "Ir", "Ir", "Ir", "Ir", "Ir", "Ir", "Ir", "Ir", "Ir", "Ir", "Ir", "Ir", "Ir", "Ir", "Ir", "Ir", "Ir", "Ir", "Ir", "Ir", "Ir", "Ir", "Ir", "Ir", "Ir", "Ir", "Ir", "Ir", "Ir", "Ir", "Ir", "Ir", "Ir", "Ir", "Ir", "Ir", "Ir", "Ir", "Ir", "Ir", "Ir", "Ir", "Ir", "Ir", "Ir"], "positions_angstrom": [[-1.899, 8.093, 5.5], [-7.68, 8.093, 5.5], [-1.899, 4.115, 5.5], [-7.68, 4.115, 5.5], [-11.361, 2.034, 6.038], [-5.58, 2.034, 6.038], [-3.05, 6.104, 6.349], [-8.831, 6.104, 6.349], [-6.023, 0.048, 6.476], [-0.242, 0.048, 6.476], [-6.023, 4.021, 6.476], [-0.242, 4.021, 6.476], [-3.032, 2.035, 6.189], [-8.813, 2.035, 6.189], [-5.636, 6.104, 6.472], [-11.417, 6.104, 6.472], [-4.126, 3.899, 7.608], [-9.907, 3.899, 7.608], [-4.126, 0.17, 7.608], [-9.907, 0.17, 7.608], [-1.138, 0.25, 8.194], [-6.919, 0.25, 8.194], [-1.138, 3.819, 8.194], [-6.919, 3.819, 8.194], [-2.735, 6.104, 8.876], [-8.516, 6.104, 8.876], [-5.62, 2.034, 9.342], [-11.401, 2.034, 9.342], [-2.946, 8.123, 9.261], [-8.727, 8.123, 9.261], [-2.946, 4.086, 9.261], [-8.727, 4.086, 9.261], [-0.151, 6.104, 9.324], [-5.932, 6.104, 9.324], [-2.991, 2.035, 9.632], [-8.772, 2.035, 9.632], [-4.524, 4.371, 10.546], [-10.305, 4.371, 10.546], [-4.524, 7.838, 10.546], [-10.305, 7.838, 10.546], [-1.651, 7.896, 10.951], [-7.44, 7.905, 10.971], [-1.652, 4.31, 10.952], [-7.441, 4.3, 10.971], [0.009, 2.035, 11.865], [-5.794, 2.035, 11.887], [-3.048, 6.106, 12.153], [-8.808, 6.105, 12.172], [-5.821, 8.126, 12.214], [-0.033, 8.128, 12.173], [-5.822, 4.082, 12.213], [-0.035, 4.081, 12.172], [-2.806, 2.034, 12.222], [-8.567, 2.038, 12.201], [-5.746, 6.104, 12.522], [-11.474, 6.104, 12.467], [-4.058, 3.945, 13.357], [-9.833, 3.922, 13.371], [-4.061, 0.122, 13.364], [-9.824, 0.141, 13.357], [-1.194, 0.196, 13.858], [-6.98, 0.204, 13.933], [-1.194, 3.876, 13.859], [-6.984, 3.861, 13.93], [-2.672, 6.105, 14.739], [-8.49, 6.102, 14.805], [-5.735, 2.029, 15.203], [-0.015, 2.038, 15.099], [-2.955, -0.005, 15.045], [-8.792, 0.004, 15.059], [-2.961, 4.076, 15.04], [-8.791, 4.061, 15.066], [-0.162, 6.106, 14.925], [-5.931, 6.11, 15.049], [-2.925, 2.036, 15.046], [-8.728, 2.033, 15.202], [-4.678, 4.273, 16.044], [-10.58, 4.265, 16.002], [-4.665, 7.924, 16.062], [-10.587, 7.959, 15.975], [-8.759, 4.618, 18.359], [-11.252, 4.748, 17.858], [-1.93, 3.451, 18.083], [-4.252, 4.722, 18.026], [-6.551, 6.008, 18.226], [-8.734, 7.344, 18.312], [-11.25, 7.571, 17.851], [-1.885, 6.165, 18.075], [-4.235, 7.49, 18.054], [-6.55, 8.733, 18.176], [-8.783, 1.905, 18.353], [-11.32, 2.092, 18.136], [-1.932, 8.893, 18.048], [-4.186, 2.048, 18.236], [-6.558, 3.285, 18.178], [-7.921, 3.151, 20.462], [-10.426, 3.526, 20.22], [-1.103, 2.173, 20.389], [-3.367, 3.436, 20.369], [-5.657, 4.628, 20.37], [-7.948, 5.877, 20.48], [-10.445, 6.188, 20.025], [-1.099, 4.884, 20.29], [-3.406, 6.098, 20.243], [-5.65, 7.331, 20.373], [-7.925, 8.587, 20.456], [-10.432, 0.763, 20.218], [-1.09, 7.568, 20.258], [-3.365, 8.804, 20.356], [-5.651, 1.903, 20.395], [-7.176, 1.652, 22.563], [-9.489, 2.737, 22.563], [-0.239, 1.109, 22.563], [-2.552, 2.194, 22.563], [-4.864, 3.279, 22.563], [-7.176, 4.365, 22.563], [-9.489, 5.45, 22.563], [-0.239, 3.822, 22.563], [-2.552, 4.907, 22.563], [-4.864, 5.992, 22.563], [-7.176, 7.078, 22.563], [-9.489, 8.163, 22.563], [-0.239, 6.535, 22.563], [-2.552, 7.62, 22.563], [-4.864, 8.706, 22.563], [-8.718, 4.184, 24.777], [-11.031, 5.269, 24.777], [-1.781, 3.641, 24.777], [-4.093, 4.726, 24.777], [-6.406, 5.812, 24.777], [-8.718, 6.897, 24.777], [-11.031, 7.982, 24.777], [-1.781, 6.354, 24.777], [-4.093, 7.439, 24.777], [-6.406, 8.525, 24.777], [-8.718, 1.471, 24.777], [-11.031, 2.556, 24.777], [-1.781, 9.067, 24.777], [-4.093, 2.013, 24.777], [-6.406, 3.098, 24.777]]}, "structure_relaxed_by_DFT": {"cell_angstrom": [[0.0, 8.139, 0.0], [-11.562, 0.0, 0.0], [0.0, 0.0, 30.277]], "elements": ["O", "O", "O", "O", "O", "O", "Sr", "Sr", "Hf", "Hf", "Hf", "Hf", "Sr", "Sr", "O", "O", "O", "O", "O", "O", "O", "O", "O", "O", "O", "O", "Sr", "Sr", "Hf", "Hf", "Hf", "Hf", "Sr", "Sr", "O", "O", "O", "O", "O", "O", "O", "O", "O", "O", "O", "O", "Sr", "Sr", "Hf", "Hf", "Hf", "Hf", "Sr", "Sr", "O", "O", "O", "O", "O", "O", "O", "O", "O", "O", "O", "O", "Sr", "Sr", "Hf", "Hf", "Hf", "Hf", "Sr", "Sr", "O", "O", "O", "O", "O", "O", "Ir", "Ir", "Ir", "Ir", "Ir", "Ir", "Ir", "Ir", "Ir", "Ir", "Ir", "Ir", "Ir", "Ir", "Ir", "Ir", "Ir", "Ir", "Ir", "Ir", "Ir", "Ir", "Ir", "Ir", "Ir", "Ir", "Ir", "Ir", "Ir", "Ir", "Ir", "Ir", "Ir", "Ir", "Ir", "Ir", "Ir", "Ir", "Ir", "Ir", "Ir", "Ir", "Ir", "Ir", "Ir", "Ir", "Ir", "Ir", "Ir", "Ir", "Ir", "Ir", "Ir", "Ir", "Ir", "Ir", "Ir", "Ir", "Ir", "Ir"], "positions_angstrom": [[-1.899, 8.093, 5.5], [-7.68, 8.093, 5.5], [-1.899, 4.115, 5.5], [-7.68, 4.115, 5.5], [-11.361, 2.034, 6.038], [-5.58, 2.034, 6.038], [-3.05, 6.104, 6.349], [-8.831, 6.104, 6.349], [-6.023, 0.048, 6.476], [-0.242, 0.048, 6.476], [-6.023, 4.021, 6.476], [-0.242, 4.021, 6.476], [-3.032, 2.035, 6.189], [-8.813, 2.035, 6.189], [-5.636, 6.104, 6.472], [-11.417, 6.104, 6.472], [-4.126, 3.899, 7.608], [-9.907, 3.899, 7.608], [-4.126, 0.17, 7.608], [-9.907, 0.17, 7.608], [-1.138, 0.25, 8.194], [-6.919, 0.25, 8.194], [-1.138, 3.819, 8.194], [-6.919, 3.819, 8.194], [-2.735, 6.104, 8.876], [-8.516, 6.104, 8.876], [-5.62, 2.034, 9.342], [-11.401, 2.034, 9.342], [-2.946, 8.123, 9.261], [-8.727, 8.123, 9.261], [-2.946, 4.086, 9.261], [-8.727, 4.086, 9.261], [-0.151, 6.104, 9.324], [-5.932, 6.104, 9.324], [-2.991, 2.035, 9.632], [-8.772, 2.035, 9.632], [-4.524, 4.371, 10.546], [-10.305, 4.371, 10.546], [-4.524, 7.838, 10.546], [-10.305, 7.838, 10.546], [-1.656, 7.898, 10.94], [-7.446, 7.924, 10.961], [-1.656, 4.312, 10.941], [-7.446, 4.286, 10.962], [0.006, 2.037, 11.855], [-5.771, 2.036, 11.893], [-3.05, 6.106, 12.151], [-8.804, 6.105, 12.159], [-5.818, 8.126, 12.201], [-0.035, 8.131, 12.153], [-5.817, 4.085, 12.203], [-0.036, 4.082, 12.155], [-2.817, 2.036, 12.233], [-8.556, 2.038, 12.192], [-5.798, 6.106, 12.484], [-11.484, 6.106, 12.436], [-4.071, 3.988, 13.358], [-9.844, 3.908, 13.362], [-4.074, 0.086, 13.361], [-9.838, 0.162, 13.351], [-1.195, 0.205, 13.838], [-6.987, 0.221, 13.918], [-1.194, 3.87, 13.84], [-6.991, 3.855, 13.919], [-2.647, 6.109, 14.72], [-8.504, 6.106, 14.757], [-5.689, 2.038, 15.118], [0.066, 2.036, 14.998], [-2.934, 0.001, 15.031], [-8.787, 0.004, 15.039], [-2.93, 4.076, 15.031], [-8.788, 4.072, 15.046], [-0.161, 6.116, 14.875], [-5.935, 6.11, 15.003], [-2.996, 2.037, 14.962], [-8.747, 2.036, 15.21], [-4.663, 4.328, 16.007], [-10.613, 4.28, 15.936], [-4.658, 7.882, 16.023], [-10.615, 7.962, 15.913], [-8.735, 4.59, 18.248], [-11.222, 4.798, 17.792], [-1.912, 3.475, 17.976], [-4.231, 4.734, 17.97], [-6.52, 6.0, 18.143], [-8.716, 7.323, 18.211], [-11.219, 7.607, 17.804], [-1.873, 6.198, 17.984], [-4.208, 7.506, 17.998], [-6.523, 8.717, 18.09], [-8.751, 1.885, 18.209], [-11.291, 2.145, 18.032], [-1.91, 8.916, 17.967], [-4.16, 2.064, 18.12], [-6.518, 3.263, 18.104], [-7.914, 3.131, 20.354], [-10.41, 3.552, 20.12], [-1.084, 2.19, 20.27], [-3.359, 3.431, 20.263], [-5.651, 4.614, 20.265], [-7.925, 5.855, 20.38], [-10.418, 6.23, 19.96], [-1.086, 4.893, 20.17], [-3.382, 6.107, 20.156], [-5.646, 7.317, 20.277], [-7.91, 8.573, 20.35], [-10.413, 0.813, 20.067], [-1.07, 7.591, 20.163], [-3.357, 8.823, 20.251], [-5.644, 1.89, 20.278], [-7.17, 1.641, 22.462], [-9.482, 2.726, 22.462], [-0.232, 1.098, 22.462], [-2.545, 2.183, 22.462], [-4.857, 3.269, 22.462], [-7.17, 4.354, 22.462], [-9.482, 5.439, 22.462], [-0.232, 3.811, 22.462], [-2.545, 4.896, 22.462], [-4.857, 5.982, 22.462], [-7.17, 7.067, 22.462], [-9.482, 8.152, 22.462], [-0.232, 6.524, 22.462], [-2.545, 7.61, 22.462], [-4.857, 8.695, 22.462], [-8.712, 4.173, 24.676], [-11.024, 5.258, 24.676], [-1.774, 3.63, 24.676], [-4.087, 4.716, 24.676], [-6.399, 5.801, 24.676], [-8.712, 6.886, 24.676], [-11.024, 7.971, 24.676], [-1.774, 6.344, 24.676], [-4.087, 7.429, 24.676], [-6.399, 8.514, 24.676], [-8.712, 1.46, 24.676], [-11.024, 2.545, 24.676], [-1.774, 9.057, 24.676], [-4.087, 2.003, 24.676], [-6.399, 3.088, 24.676]]}, "run_times": ["search of a film's placings with PET-MAD (140 atoms): 119 s on 16 vCPUs (Intel Xeon).", "r²SCAN+rVV10 relaxation of a slab, 5 runs (60 to 140 atoms): 23 to 400 s each on 16 vCPUs (AMD EPYC, Intel Xeon).", "r²SCAN+rVV10 levels of a slab (140 atoms): 122 s on 16 vCPUs (Intel Xeon)."]}